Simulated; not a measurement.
{"film": "amorphous In–Ga oxide (In:Ga = 1:5)", "defect": "one F in place of an O", "series": "F atoms in place of O in amorphous In–Ga oxide (In:Ga = 1:5), from site to site", "method": "Plane-wave PAW DFT in our DFT code, at the one k-point (¼, ¼, ¼) and at the film's own fixed lattice. r²SCAN found the structures, with the middle of a smooth cutoff at 330 eV in the searches and then at 540 eV. HSE06, DD-PBE0 and HISS are single points at those structures, at 510 eV. DD-PBE0 has 1/ε∞ = 0.298 of exact exchange, by the film's calculated ε∞, and HISS is a double range-separated hybrid. An even number of electrons was relaxed without spin, and then tested for a lower magnetic state in r²SCAN, but not in the hybrids. \"HSE06, relaxed\" is no single point, but has each structure converged again in HSE06. At each charge DFT relaxed starting structures about the site. Where a first round of those gave a form of the wanted sort, with an even number of electrons, a learned potential proposed more. The lowest form of that sort was taken, which needn't be the lowest in the cell. Where hops were searched, it then settled, step by step, into any lower minimum that it reaches with its charge kept, either over less than 0.2 eV or, if that minimum is no hop away, by a way no higher than its lowest hop. The film wasn't annealed about it. At +1 it's the ion F⁻ at the chosen O's site, or within 2.5 Å of it. At −1, r²SCAN searched for a form that traps two further electrons on metals, of which one lies within 4.2 Å of that site or of the ion. Where there is none, or the level (+1/−1) lies over the conduction edge, it's a shallow donor as far as this search shows, and any such trap is at most metastable. Its starts had the ion at or beside its site, so that form and level are for an ion that has had no time to diffuse away. Parting into a neutral vacancy and a distant ion is often lower, and is estimated apart, where both were calculated. That adds the vacancy's formation energy to that of the added ion that is its cell's lowest in r²SCAN, with no interaction or barrier. Charge 0 wasn't searched, since all three traps of one electron that we tested gave it to the band in a larger cell. A formation energy has the Fermi level at the same method's conduction edge, counts F from ½F₂ and O from ½O₂ at rest, and has Kumagai and Oba's correction for a charge's images. A level (q/q′) is the Fermi level at which those charges' lowest forms tie. Unless they say otherwise, levels are counted from the same method's conduction edge in the perfect cell, with its atoms at rest, so a positive one is in the band. The valence edge is that cell's highest filled level, and a level under it means that the holes would rather be in the band. Two charges' forms may lie at different places, and what is calculated from both then includes the energy of that move. The edges are from a 2×2×2 mesh through Γ. Electrons that spread over more than a quarter of the atoms are the band's, and give no value. Atoms' charges and spins, lengths and harmonic wavenumbers are r²SCAN's, the last with all but the defect's own atoms held. A free energy adds the ideal gases, those atoms' modes and an O₂'s spin states, less the chosen O's three modes for each O of the film that those atoms include or replace, and no other change in the film's vibrations or edges. To see whether the glass itself had relaxed, each of r²SCAN's forms was undone and relaxed, which can miss a gain. A form one hop away wasn't, and may include one. It's the end of a hop that was recorded, and others may end lower. In, Ga and Zn count as bonded to O, F or N within 2.65, 2.35 and 2.5 Å, and to Cl within 0.35 more. Two anions are bonded within 2.1 Å, or 2.3 with Cl. A metal's count of O leaves out an added O₂. Its bond to O is broken or made if it passes that length by 0.15 Å on both sides. Coordinates are in Å from the middle of the defect's anions, or from the O that has most of a lone hole, as are a form's distances to the chosen site and to other forms. The film's change leaves out any atom that is added or taken out, with its bonds.", "film's_making": "The film is modelled by 8 cubic, periodic and stoichiometric cells of 180 atoms, with no surface and no hydrogen of their own. A learned potential cooled each from a melt, at 10 K/ps from 1,900 to 700 K, at no pressure. r²SCAN relaxed the cells to zero pressure, though a cube keeps a shear stress of about 1 GPa, and aged them: it put a vacancy (neutral, and +2) or a proton at each O, or a hydride beside each metal atom, relaxed, undid that and relaxed again, and kept any form that was over 0.04 eV lower with no O–O or metal–metal bond. A wider search can still find lower ones. A sputtered or ALD film isn't made so, and its structure may differ.", "known_errors": "At 30 sites of ten such defects in three compositions, r²SCAN's search was repeated with up to twice the starts and other random shakes. Of their 55 forms, 51 kept their energy within 0.05 eV. The other four differed by 0.3 to 0.5 eV (20 to 35% of r²SCAN's mean gap), two each way, so a search can miss a lower form. The two that fell were among the five traps beside F or Cl, so the level (+1/−1) may well be too high, there by 0.15 eV. In cells four times as large, relaxed again in r²SCAN at the lower cutoff and with no new search, 55 formation energies moved by 0.13 eV, and 39 levels by 0.12 (root mean squares; both about 9% of that gap). Those of charged added O, of two holes and of two trapped electrons moved by up to 0.5. At the same structures, 16 r²SCAN levels differed in VASP by 0.04 eV, and 47 formation energies by 0.08 (root mean squares; 3 and 6% of that gap). From each method's conduction edge, 27 two-electron levels of added O, and of N, F or Cl in an O's place, lay on average 0.60 eV higher in r²SCAN than in the RPA with G₀W₀'s edge, and 0.42 higher in HSE06 (20 and 14% of G₀W₀'s gap). DD-PBE0's and HISS's differed from the RPA's by 2 and 4% of it (root mean squares).", "lab_check": "No energy or level of this defect in an amorphous film was compared with a measurement, so those and their trends with composition are unchecked. In crystals, the enthalpies of making ZnF₂ and GaF₃ from their metals' oxides and F₂, with O₂ given off, were compared with measured ones, at 298 K and with r²SCAN's harmonic modes. HSE06's were 2.5% off (0.05 eV for each F; a root mean square), within our bar of 0.2 eV, r²SCAN's and DD-PBE0's 3%, and HISS's 6%. In crystalline In₂O₃ and ZnO, r²SCAN's search found no form that traps further electrons. That agrees with measured films of In₂O₃ and (Mg,Zn)O, in which F is a shallow donor, though most of their F gives no carrier. HSE06's gap of amorphous InGaZnO₄ is 21% under measured ones, and DD-PBE0's and HISS's are 8 to 9% over.", "cell": {"atoms": "In12 Ga60 O108", "side_Å": 13.06, "film's_density_g/cm³": 5.5}, "site": "cell 3, site 95 (Ga3), an O that was chosen at random, apart from its cell's others", "that_O_in_the_perfect_film": {"its_metals_(and_how_many_O_each_has)": "Ga at 1.84 Å (4 O), Ga at 1.84 Å (4 O), Ga at 1.92 Å (5 O)", "Bader_charge_e": -1.32, "electron's_potential_energy_over_the_mean_at_O_eV": -0.75, "atoms_within_3.5_Å_of_it_xyz": "O 0.00 0.00 0.00; Ga -0.88 1.48 -0.65; Ga 1.52 -0.20 1.02; Ga -0.96 -1.60 -0.44; O -2.59 -0.71 0.36; O 0.53 -2.03 -1.76; O 0.92 -1.00 2.54; O -1.36 2.52 0.83; O 2.83 -1.01 -0.05; O -2.27 0.99 -1.86; O 1.77 0.49 -2.50; O 0.00 2.62 -1.78; O -0.85 -2.96 0.82; O 2.72 1.19 1.23; Ga 2.29 -1.52 -1.81; O -1.88 -2.05 -1.98"}, "cell's_gap_eV": {"r²SCAN": 2.07, "HSE06": 3.22, "DD-PBE0": 4.42, "HISS": 4.27, "HSE06, relaxed": 3.26}, "calculated_static_permittivity_in_the_correction": 11.8, "charges": [{"charge": "+1", "starting_structures": "23", "it_is": "a fluoride ion", "its_anions": [{"atom": "F", "its_metals_(and_how_many_O_each_has)": "Ga at 1.96 Å (4 O), Ga at 2.03 Å (4 O)", "Bader_charge_e": -0.79}], "from_the_chosen_site_Å": 2.73, "film's_change": {"furthest_move": "O by 2.62 Å", "move_over_0.5_Å": "5 O and 2 Ga", "bonds_broken": "1 In–O and 3 Ga–O", "bonds_made": "1 In–O and 3 Ga–O"}, "atoms_within_3.5_Å_xyz": "F 0.00 0.00 0.00; Ga 0.78 -1.42 -1.10; Ga 1.49 1.35 -0.31; O 2.19 -0.20 -1.04; O 0.28 2.43 0.69; O 0.40 -2.60 0.23; O -1.99 1.20 -1.45; O -0.76 -1.50 -2.27; O 0.73 2.16 -1.80; Ga -0.89 2.72 -0.88; In -0.83 1.81 2.30; Ga -1.51 0.08 -2.86; O 2.00 -1.29 2.34; O -0.81 -0.03 3.35", "its_own_atoms'_wavenumbers_cm⁻¹": [410, 346, 175], "formation_energy_eV": {"r²SCAN": -0.2, "HSE06": 0.03, "DD-PBE0": 0.52, "HISS": 0.44, "HSE06, relaxed": 0.07}, "of_which_the_images'_correction_in_r²SCAN_eV": 0.06, "to_add_for_a_free_energy_eV": {"against": "1 bar of F₂ and 0.2 bar of O₂"}}, {"charge": "−1", "starting_structures": "45, of which 15 shared their charge with a band, or had no bond to hold it", "it_is": "a fluoride ion, with two electrons trapped near it", "its_anions": [{"atom": "F", "its_metals_(and_how_many_O_each_has)": "Ga at 1.89 Å (4 O), Ga at 1.91 Å (3 O)", "Bader_charge_e": -0.8}], "trapped_electrons": {"of_the_highest_filled_level": "Ga with 3 O has 25% (and gains 0.77 e), Ga with 3 O has 17% (and gains 0.39 e)", "closest_of_those_metals": "Ga–Ga at 2.56 Å, against 3.20 in the perfect film"}, "from_the_chosen_site_Å": 1.39, "film's_change": {"furthest_move": "O by 0.76 Å", "move_over_0.5_Å": "2 O and 1 Ga", "bonds_broken": "1 Ga–O", "bonds_made": "2 Ga–O"}, "atoms_within_3.5_Å_xyz": "F 0.00 0.00 0.00; Ga -1.54 0.26 -1.07; Ga 1.02 -1.60 0.21; O 2.39 -0.21 0.65; O -1.97 1.53 0.25; Ga 1.86 1.47 1.13; O -0.53 1.35 -2.29; O 1.11 2.51 -0.19; O -2.54 -1.27 -0.24; O 0.52 -2.17 1.92; O 0.41 1.98 2.17; Ga -0.64 2.81 0.72; Ga -0.75 -2.93 -1.08; Ga 1.06 2.30 -2.01", "its_own_atoms'_wavenumbers_cm⁻¹": [516, 325, 156], "trapped_electrons'_Kohn–Sham_level_from_the_conduction_edge_eV": {"r²SCAN": -0.85, "HSE06": -1.52, "DD-PBE0": -2.56, "HISS": -2.11, "HSE06, relaxed": -1.55}, "formation_energy_eV": {"r²SCAN": 1.29, "HSE06": 1.13, "DD-PBE0": 0.7, "HISS": 1.04, "HSE06, relaxed": 1.1}, "of_which_the_images'_correction_in_r²SCAN_eV": 0.12, "to_add_for_a_free_energy_eV": {"against": "1 bar of F₂ and 0.2 bar of O₂"}}], "between_the_charges'_forms_in_r²SCAN_Å": {"+1 and −1": 1.7}, "levels_from_the_conduction_edge_eV": {"(+1/−1)": {"r²SCAN": 0.74, "HSE06": 0.55, "DD-PBE0": 0.09, "HISS": 0.3, "HSE06, relaxed": 0.52}}, "stablest_of_these_charges_at_the_conduction_edge,_before_any_hop": {"r²SCAN": "+1", "HSE06": "+1", "DD-PBE0": "+1", "HISS": "+1", "HSE06, relaxed": "+1"}, "those_methods_agree_on_it": true, "formation_energy_of_this_site's_bare_vacancy,_before_any_settling_elsewhere,_by_charge_eV": {"+2": {"r²SCAN": 5.43, "HSE06": 5.89, "DD-PBE0": 7.02, "HISS": 7.33, "HSE06, relaxed": 5.92}, "0": {"r²SCAN": 4.32, "HSE06": 4.15, "DD-PBE0": 4.27, "HISS": 4.63, "HSE06, relaxed": 4.15}}, "if_it_parts_into_that_vacancy_and_a_distant_ion": {"added_ions_compared_in_this_cell": 2, "formation_energy_of_the_lowest_at_−1_eV": {"r²SCAN": -3.42, "HSE06": -3.42, "DD-PBE0": -3.98, "HISS": -4.0, "HSE06, relaxed": -3.44}, "its_sum_with_the_neutral_vacancy's_eV": {"r²SCAN": 0.89, "HSE06": 0.73, "DD-PBE0": 0.29, "HISS": 0.63, "HSE06, relaxed": 0.71}, "that_sum_over_the_searched_form_at_−1_eV": {"r²SCAN": -0.39, "HSE06": -0.41, "DD-PBE0": -0.41, "HISS": -0.41, "HSE06, relaxed": -0.39}, "level_(+1/−1)_with_that_sum,_from_the_conduction_edge_eV": {"r²SCAN": 0.55, "HSE06": 0.35, "DD-PBE0": -0.11, "HISS": 0.09, "HSE06, relaxed": 0.32}}, "notes": ["At charge +1, this is the form into which it settled while its hops were searched, 0.59 eV under the first search's lowest in r²SCAN. ", "At charge +1, it settled outside the places or the bonding that were searched, and the values are for where it went.", "At charge +1, the film doesn't go back once the defect is undone, but in r²SCAN stays 0.14 eV over where it began.", "In r²SCAN, HSE06, DD-PBE0, HISS and relaxed HSE06 it's a shallow donor here, unless the ion can leave its site behind, and this form at −1 is at most metastable."], "note_on_the_runs": "A run of rough relaxations has up to four, with the time of all and the steps of the longest.", "run_times": ["rough r²SCAN relaxations of a search, in our DFT code, 30 runs (180 atoms): 92 to 2,723 s each on 4 vCPUs (AMD EPYC, AMD EPYC 9755, Intel Xeon).", "relaxations with a learned potential, and not DFT (180 atoms): 7 s on one shared H100.", "r²SCAN relaxation and single point, in our DFT code, 5 runs (180 atoms): 192 to 888 s each on 8 vCPUs (AMD EPYC, AMD EPYC 9755, Intel Xeon).", "single points in HSE06, DD-PBE0, HISS, with the search for lower states, in our DFT code, 4 runs (180 atoms): 39 to 54 s each on one H100.", "HSE06 relaxation and single point, in our DFT code, 4 runs (180 atoms): 24 to 32 s each on one H100.", "r²SCAN force constants by finite differences, in our DFT code, 4 runs (180 atoms): 268 to 759 s each on 8 vCPUs (AMD EPYC, Intel Xeon, Intel Xeon 6975P-C).", "the molecule F₂ in each method, with its modes, in our DFT code (2 atoms): 280 s on 8 vCPUs (Intel Xeon).", "the molecule O₂ in each method, in our DFT code (2 atoms): 52 s on one H200.", "single points in r²SCAN, HSE06, DD-PBE0, HISS, with the search for lower states, in our DFT code (180 atoms): 137 s on one H100.", "single points in HSE06, with the search for lower states, in our DFT code (180 atoms): 44 s on one H100."]}